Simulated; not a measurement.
{"formula": "Ba2Au", "space_group": "P-3m1", "property": "electric field gradients and quadrupole couplings", "method": {"name": "r²SCAN+rVV10", "program": "dft", "known_error": "In our tests on 74 crystals, 83 quadrupole couplings of various elements lay typically 10% from the measured ones, and within 25% four times in five, though small ones can be far off."}, "notes": ["The gradients are for atoms at rest. Vzz is the tensor's principal value of largest size. A coupling is the size of eQVzz/h, for the isotope's tabulated quadrupole moment Q (Stone, IAEA, INDC(NDS)-0833, 2021). The gradients are calculated with harder PAW data than usual, which can change the gradients at elements other than Au by about a tenth.", "Spin–orbit coupling is left out, which can move the gradients at and beside Au. In our tests it moved some heavy elements' by next to nothing, and Bi's in Bi₂Se₃ by over half."], "caution": "Some of these results are doubtful; see the notes after them.", "structure": {"cell": {"a": 4.717, "c": 7.608}, "sites": [["Ba", "2d", "1/3", "2/3", 0.2321], ["Au", "1a", 0, 0, 0]], "relaxed_in": "r²SCAN+rVV10", "starting_structure": "a calculated one from the Alexandria database"}, "values": {"sites": {"Ba": {"Vzz_1e21_V_per_m2": 0.1, "asymmetry": 0.0, "isotope": "137Ba", "quadrupole_coupling_size_MHz": 0.578, "highest_NQR_line_MHz": 0.289}}}, "ground_state": {"method": "r²SCAN+rVV10", "program": "dft", "energy_above_hull_meV_per_atom": 19, "magnetic_order": "none"}, "notes_on_the_results": {"notes": ["By Löwdin's projections, Au's d orbitals hold 9.68 electrons, and dxy + dx²−y² − (dxz + dyz)/2 − dz² is −0.01, with z along the axis of Vzz. These counts move charge from anions to cations, so they compare only between sites with like neighbours, and to about 0.03 electron. A positive imbalance makes Vzz more positive, but uneven p orbitals, which aren't counted, often outweigh it.", "At Ba, a coarser mesh of k-points may change the gradient by up to a quarter, or by 0.04 × 10²¹ V/m² where it is small.", "The remaining notes are on the crystal's structure and ground state.", "Another structure of this formula, one built by analogy with a form of AuSn₂, in space group Pbca, lies 10 meV per atom below the crystal."]}, "run_times": {"this_property": ["r²SCAN+rVV10 single point with electric field gradients, 2 runs (3 atoms, 800 eV cutoff): 20 s (3,179 k-points) and 54 s (8,820 k-points) on 16 vCPUs (AMD EPYC).", "r²SCAN+rVV10 single point (3 atoms, 1,728 k-points): 15 s on 4 vCPUs (AMD EPYC).", "Together these used 21 vCPU-minutes."]}}